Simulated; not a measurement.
{"about": "The threshold displacement energy is the least kinetic energy that one atom of a crystal has to be given for a defect to be left behind. It decides which ions and electrons damage the crystal in plasma etching, ion implantation and electron microscopy, and it depends strongly on the direction of the kick. This record gathers one atom's thresholds in all the directions that were calculated, each of which has a record of its own. Simulators of implantation and radiation damage take the mean over directions. The damage may be among any of the crystal's elements, and not only the struck one.", "case": "Si, bonded to 3 N and 1 O, in Si2N2O (sinoite structure)", "method": "Born–Oppenheimer molecular dynamics in r²SCAN, in VASP (plane waves to 400 eV, the PAW files Si_GW, N_GW_new, O_GW_new, the Γ point alone, no spin, and Gaussian smearing of 0.1 eV), in a cell of 200 atoms at the lattice constants of r²SCAN. One atom of the relaxed crystal is given the kick, and our own velocity Verlet integrator moves the atoms on VASP's forces. Friction on the half of the atoms that lie farthest from the kick stands in for the rest of the crystal. A trajectory ends once every atom is back on a site of its own element, though not necessarily its first one, or once the damage has stopped changing. What is left is then relaxed, and counts as damage if an atom is still out of place and the cell lies over 0.5 eV above the perfect one. The kick is raised in strides of 20%, or more while no atom gets far, and the first stride that leaves damage is halved. Where an atom first went over 1.8 bonds and came back, at under two thirds of the threshold, the kicks 9.5% on either side are tried too.", "limits": "The nuclei are classical and start at rest, with no thermal or zero-point motion, which would blur the threshold. The electrons stay in their lowest state without spin, so excited states and doping play no part. The cell as a whole is neutral, though a vacancy and an interstitial in it can take opposite charges. Damage counts as lasting if it's still there at the end, however small the barrier to its healing, so much of it may not survive at room temperature. A stronger kick doesn't always leave more damage, and a narrow window of damage can be missed between the kicks that were tried, or below them.", "tests_of_the_method": "The cell's size, the friction and the rules for ending a trajectory were tested without DFT, on 180 thresholds in eight classical models of Si, diamond, SiC, GaN, CdTe, quartz and MgO, against longer runs in cells of about 4,000 atoms with no friction, and with the damage relaxed in both. Of the thresholds for any damage, 60% were the same and 86% within 20%, but 8% differed by over a factor of 1.5, and those for a vacancy and an interstitial did about as well. In the same models a search in steps of 9.5% found a lower window of damage in a tenth of the cases, a median 30% lower. The PAW files' errors at short range are from two free atoms' energy in r²SCAN, in VASP at 400 eV, less that with all electrons, in PySCF. Of 24 relaxed vacancy–interstitial pairs that were drawn at random (in Al2O3, AlN, GaAs, Ge, MgO, Si3N4, SiC, SiGe, SiO2), and run for 0.5 ps at about 250 K, 24 lasted. ", "lab_check": "In oxides this method missed its check against measurements. It sets r²SCAN's least threshold for a vacancy and an interstitial, over 10 to 16 directions, against one study's least threshold for each atom, as measured by irradiation with electrons: Al in Al2O3, 16.4 against 18 eV (−9%, Radiation Effects 74, 181 (1983)); O in Al2O3, 21.6 against 76 eV (−72%, Radiation Effects 74, 181 (1983)); O in MgO, 19.7 against 49 eV (−60%, J. Chem. Phys. 90, 807 (1989)). Other measurements for O in Al2O3 run from 40 to 90 eV. The median error is 60%, against a pass mark of 25%. Of the 3 pairs whose measured values differ by a factor of 1.5 or more, 3 are in the right order, against a mark of 80%, and the error in their log ratios is 81% of those ratios' size, against a mark of 50%. That is 3 of the 6 atoms that were planned, and the rest were left out for their cost and their little use in chips. Our damage may be among any element and has to last only a picosecond or less, whereas a measurement is put down to one element, and sees only defects that last far longer. The cause of the miss isn't known. These lowest pairs were each run for 0.5 ps at about 280 K and at 890 K. That of O in Al2O3 healed in one of its two runs, but the next lowest, at 23.7 eV, lasted, as did the other two.", "crystal_in_r²SCAN": {"name": "Si2N2O (sinoite structure)", "axes_in_which_directions_are_indexed_Å": {"a": [8.882, 0.0, 0.0], "b": [0.0, 5.493, 0.0], "c": [0.0, 0.0, 4.853]}, "volume_per_atom_Å³": 11.84, "masses_Da": {"Si": 28.08, "N": 14.01, "O": 16.0}, "shortest_distance_between_the_supercell's_images_Å": 14.3, "the_struck_atom's_bonds_Å": {"O": [1.63], "N": [1.72, 1.72, 1.73]}, "the_struck_atom's_Bader_charge": 3.12, "mean_Bader_charges": {"Si": 3.12, "N": -2.3, "O": -1.63}}, "threshold_in_r²SCAN_for_any_lasting_damage": {"least_found": {"eV": 26.0, "direction": "about 3° off [−1 0 0], 15° from pointing at a bonded neighbour", "note": "The site that is emptied is one of O."}, "mean_over_random_directions": {"eV": 47.0, "standard_error_eV": 5.0, "standard_error_as_percent": 11, "directions": 6, "note": "In 3 of its 6 directions, the kick empties a site of another element, and none of Si."}}, "threshold_in_r²SCAN_for_a_vacancy_and_an_interstitial": {"least_found": {"eV": 26.0, "direction": "about 3° off [−1 0 0], 15° from pointing at a bonded neighbour", "note": "The site that is emptied is one of O."}, "mean_over_random_directions": {"eV": 53.5, "standard_error_eV": 9.3, "standard_error_as_percent": 17, "directions": 6, "note": "In 5 of its 6 directions, the kick empties a site of another element, and none of Si."}}, "by_direction_in_r²SCAN": [{"direction": "about 3° off [1 0 0], 59° from pointing at a bonded neighbour", "unit_vector": [0.999, 0.037, 0.037], "for_any_lasting_damage_eV": 49.1, "for_a_vacancy_and_an_interstitial_eV": 49.1}, {"direction": "about 3° off [0 1 0], 31° from pointing at a bonded neighbour", "unit_vector": [0.02, 0.999, 0.048], "for_any_lasting_damage_eV": 49.1, "for_a_vacancy_and_an_interstitial_eV": 49.1}, {"direction": "about 3° off [0 0 1], 12° from pointing at a bonded neighbour", "unit_vector": [0.04, -0.033, 0.999], "for_any_lasting_damage_eV": 28.4, "for_a_vacancy_and_an_interstitial_eV": 28.4, "note": "The site that is emptied is one of N. In this direction the damage was watched three times as long as in others, since that of one kick had healed, or seemed to change, after the usual time."}, {"direction": "about 3° off [−1 0 0], 15° from pointing at a bonded neighbour", "unit_vector": [-0.999, -0.044, 0.029], "for_any_lasting_damage_eV": 26.0, "for_a_vacancy_and_an_interstitial_eV": 26.0, "note": "The site that is emptied is one of O."}, {"direction": "about 3° off the line of one of its bonds, towards that neighbour, 3° from pointing at a bonded neighbour", "unit_vector": [-0.972, -0.205, -0.114], "for_any_lasting_damage_eV": 31.1, "for_a_vacancy_and_an_interstitial_eV": 31.1, "note": "The site that is emptied is one of O."}, {"direction": "about 3° off the line of one of its bonds, away from that neighbour, 68° from pointing at a bonded neighbour", "unit_vector": [0.95, 0.27, 0.16], "for_any_lasting_damage_eV": 41.0, "for_a_vacancy_and_an_interstitial_eV": 41.0}, {"direction": "random direction 1, along [−0.32 1 −0.84], 36° from pointing at a bonded neighbour", "unit_vector": [-0.383, 0.741, -0.552], "for_any_lasting_damage_eV": 59.0, "for_a_vacancy_and_an_interstitial_eV": 93.0, "note": "The site that is emptied is one of N.", "doubts": ["Some of these results are doubtful; see the notes after them."], "notes_on_the_results": {"doubts": ["At 61.6 eV a site would count as empty if an atom could fill one only from 0.05 bonds nearer, so the threshold for a vacancy may rest on our rule for an empty site.", "The damage at 61.6 eV lies in a narrow window, since the next stronger kick that was tried, 74.0 eV, left none."]}}, {"direction": "random direction 2, along [0.4 −1 0.14], 32° from pointing at a bonded neighbour", "unit_vector": [0.542, -0.834, 0.104], "for_any_lasting_damage_eV": 53.8, "for_a_vacancy_and_an_interstitial_eV": 59.0, "note": "The site that is emptied is one of N."}, {"direction": "random direction 3, along [−1 0.3 −0.33], 23° from pointing at a bonded neighbour", "unit_vector": [-0.968, 0.179, -0.175], "for_any_lasting_damage_eV": 31.1, "for_a_vacancy_and_an_interstitial_eV": 31.1, "note": "The site that is emptied is one of O."}, {"direction": "random direction 4, along [−1 −0.34 0.94], 36° from pointing at a bonded neighbour", "unit_vector": [-0.874, -0.182, 0.451], "for_any_lasting_damage_eV": 34.2, "for_a_vacancy_and_an_interstitial_eV": 34.2, "note": "In this direction the damage was watched three times as long as in others, since that of one kick had healed, or seemed to change, after the usual time."}, {"direction": "random direction 5, along [−0.25 0.69 1], 46° from pointing at a bonded neighbour", "unit_vector": [-0.341, 0.58, 0.74], "for_any_lasting_damage_eV": 44.8, "for_a_vacancy_and_an_interstitial_eV": 44.8, "note": "The site that is emptied is one of O."}, {"direction": "random direction 6, along [0.15 0.22 −1], 48° from pointing at a bonded neighbour", "unit_vector": [0.264, 0.234, -0.936], "for_any_lasting_damage_eV": 59.0, "for_a_vacancy_and_an_interstitial_eV": 59.0, "note": "The site that is emptied is one of N. In this direction the damage was watched three times as long as in others, since that of one kick had healed, or seemed to change, after the usual time.", "doubts": ["Some of these results are doubtful; see the notes after them."], "notes_on_the_results": {"doubts": ["At 61.6 eV no site would count as empty if an atom could fill one from 0.05 bonds farther, so the threshold for a vacancy may rest on our rule for an empty site."]}}], "structures": {"about": "Lengths are in Å, positions are Cartesian, and atoms are counted from 0.", "primitive_cell": {"symbols": ["Si", "Si", "Si", "Si", "N", "N", "N", "N", "O", "O"], "cell": [[4.4412, -2.7465, 0.0], [4.4412, 2.7465, 0.0], [0.0, 0.0, 4.8528]], "positions": [[1.5688, -0.8306, 0.0012], [7.3137, 0.8306, 2.4276], [7.3137, -0.8306, 0.0012], [1.5688, 0.8306, 2.4276], [1.9322, -0.6825, 1.6759], [6.9502, 0.6825, 4.1023], [6.9502, -0.6825, 1.6759], [1.9322, 0.6825, 4.1023], [4.4412, 1.5741, 4.5989], [4.4412, -1.5741, 2.1725]]}, "struck_atom_of_the_primitive_cell": 0, "supercell_in_primitive_vectors": [[2, 0, 2], [-2, -1, 1], [2, -2, -2]], "struck_atom_of_the_supercell": {"number": 0, "starts_at": [-7.313, -0.829, 4.854]}}, "run_times": ["a leg of a r²SCAN trajectory in VASP, 326 runs (200 atoms): 270 to 4,429 s each on 32 vCPUs (AMD EPYC, Intel Xeon).", "r²SCAN relaxation after a trajectory, in VASP, 21 runs (200 atoms): 537 to 5,548 s each on 32 vCPUs (AMD EPYC, Intel Xeon)."]}